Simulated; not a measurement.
{"fragment": "MoOCl4", "formula": "MoOCl4", "covered_by": "O*, 6 in the cell, or 5.3 a nm²", "face": "Mo(110)", "about": "Part of a network of reactions for the thermal atomic layer deposition of Mo on itself. The slab was cut from the crystal at rev-vdW-DF2's lattice (a = 3.149 Å), and is 6.7 Å thick, with its lowest 50% of atoms held. In rev-vdW-DF2's tests of this slab with Cl, CO and an adatom, a finer k-mesh than the energies' moved an energy of adsorption by up to 0.03 eV (1.5%), a wider cell (where the site was the same) by 0.02 eV (0.8%), and more held layers by 0.02 eV (0.9%), where the percentages are of those energies' mean size. ", "method": "Plane-wave PAW DFT in our DFT code. rev-vdW-DF2 made the structures and vibrations, from starts that learned potentials proposed, and r²SCAN+rVV10, optB88-vdW and RPBE are single points on those structures. optB88-vdW is close kin to rev-vdW-DF2, so their agreement shows little. RPBE has no dispersion, so it binds large fragments too weakly, to the slab and to each other. A star marks what is adsorbed. Energies are electronic, with no zero-point energy unless they say so. PET-MAD ran with D3 dispersion. The slab is Mo64, with its lowest 32 atoms held, in a cell of 1.12 nm² by 25 Å, with a dipole correction. Its k-mesh is 2×2 shifted for structures and 3×3 for energies, which are extrapolated from a Gaussian smearing of 0.2 eV. Each energy had a search for lower electronic states. rev-vdW-DF2's also tested for a magnet, and the other methods have spin only where it found one. In a bond or a structure the slab's atoms are marked (s) and the layer's (l), and z is from the slab's highest atom under the layer alone. Atoms count as bonded within 1.22 times the sum of their covalent radii plus 0.1 Å, and hollows of different stacking aren't told apart. Wavenumbers are with the slab held still, so by the reduced mass the stretch of a bond to one of its atoms is too low, by up to about half where that atom is much the lighter. The layer is held still too, so the stretch of a heavy atom's bond to one of its light atoms can be several times too low. The layer's copies are spectators, and whatever the equation names is added to them. Every structure has that same count, which stay whole on the slab but are arranged anew, and its energy is taken against the layer alone, as its own search arranged it, which needn't be the lowest way. What is added can squeeze the spectators into the rest of a small cell, which can cost more than on a wide face at this coverage. Only a metal atom that is added, bare or in a complex, may bond to spectators, and not if one of its ligands is their like. Any other bond to one counts as another species, and so as another step. Whether such a layer would form, or last at a process's temperature, isn't tested here.", "the_layer_alone_in_rev-vdW-DF2": {"copies_by_their_bonds": {"O to 3 Mo": 6}}, "known_errors": ["Against 9 binding energies of H, O and small molecules on Ru, Rh and Ir, derived from measurements, the mean absolute error was 0.33 eV (29% of the mean size) in rev-vdW-DF2, 0.49 (43%) in r²SCAN+rVV10, 0.33 (29%) in optB88-vdW and 0.29 (25%) in RPBE. In rev-vdW-DF2, all of them were too strong. RPBE's error is mostly that of NH₃ and two alkanes, which it binds too weakly or not at all. In rev-vdW-DF2, 7 differences between them of over 0.2 eV (0.61 on average) were 25% off, and 100% had the right sign. So rev-vdW-DF2 missed our pass mark (0.2 eV and 25%, with differences under 50% off and 85% right in sign). Trends between faces are barely tested. No measured case had a halogen, a precursor or a large ligand, or was on Mo or a compound.", "In all 26 whole reactions that were checked against tabulated enthalpies (of metal halides, carbonyls and RuO₄), all four methods put the way from the gaseous precursor to the film too far uphill, by a mean 1.6 to 1.9 eV a molecule (47% to 57% of the mean size). Their spread doesn't show this error, and how it's shared among the steps is unknown.", "That check is of clean faces. Among spectators only two values were checked, water's binding among O on Ru and CO's barrier to burning among O on Rh (with 0.44 of a layer, against the measured 0.5), and the mean absolute error was 0.18 eV (20% of the mean size) in rev-vdW-DF2, 0.33 (37%) in r²SCAN+rVV10, 0.18 (21%) in optB88-vdW and 0.27 (30%) in RPBE. These are too few for a pass.", "A lower arrangement may exist. A fragment that is no step's reactant has seldom had such a start.", "Of 161 random states and tops on covered faces, a search twice as long from another seed found one lower by over 0.1 eV for 29 (18%), by 1.12 eV at most, and only a higher one for 25. It found one for 1 of the 2 that had none.", "In 14 random cases with no spin in the narrower cells, VASP's r²SCAN+rVV10 gave the saddles' heights over their two ends within 0.008 eV of this program's on average (1.0% of their mean size), and 0.04 eV at worst."], "search": "The learned potential PET-MAD relaxed 56 starts, and then 32 changes to the lowest. The starts brought the free molecule down onto the layer or into a hole in it, or took its poses from the clean face, so a lower form may lie behind a barrier. One more had DFT's state on the clean face, held while the spectators settled. Some were set aside, as it bonded to a spectator (18 starts); it broke up (6 starts). Another learned potential relaxed the lowest again. DFT relaxed 7 of the proposed structures. The given state is from one that was taken from the path of a step.", "reaction": "MoOCl4(g) → MoOCl4*", "its_energy_eV": {"covered": {"rev-vdW-DF2": -4.96, "r²SCAN+rVV10": -5.67, "optB88-vdW": -4.82, "RPBE": -2.55, "range": "3.12 eV, 69% of their mean size (0.85 eV without RPBE)", "signs": "agree"}, "clean": {"rev-vdW-DF2": -6.07, "r²SCAN+rVV10": -6.79, "optB88-vdW": -5.98, "RPBE": -3.88}}, "rise_from_the_clean_face_eV": {"rev-vdW-DF2": 1.11, "r²SCAN+rVV10": 1.13, "optB88-vdW": 1.16, "RPBE": 1.33, "range": "0.22 eV, 19% of their mean size (0.05 eV without RPBE)", "signs": "agree"}, "in_rev-vdW-DF2": {"bonded": "Mo to 4 Mo; Cl to 3 Mo; Cl to 2 Mo (×2); O to 3 Mo", "bonded_on_the_clean_face": "Mo to 4 Mo; Cl to 3 Mo (×2); Cl to 2 Mo; O to 3 Mo", "bonds_to_the_slab_Å": {"Mo1–Mo(s)": [2.6, 2.64, 2.65, 3.31], "Cl2–Mo(s)": [2.6, 2.6, 2.72], "Cl3–Mo(s)": [2.59, 2.78], "Cl4–Mo(s)": [2.53, 2.65], "O6–Mo(s)": [2.11, 2.14, 2.15]}, "own_bonds_Å": {"Mo1–Cl2": 2.7, "Mo1–Cl3": 2.46, "Mo1–Cl4": 2.64, "Mo1–Cl5": 2.35, "Mo1–O6": 2.12}, "bader_charge_e": -2.07, "bader_charges_e": {"Mo1": 1.1, "Cl2": -0.52, "Cl3": -0.5, "Cl4": -0.54, "Cl5": -0.52, "O6": -1.09}, "work_function_eV": {"the_layer_alone": 5.03, "with_it": 5.84}, "wavenumbers_cm-1": "45 66 77 92 98 118 143 159 166 178 196 231 246 275 329 352 412 428", "to_the_nearest_spectators_Å": ["Cl2–O(l) 2.98", "Cl4–O(l) 3.25", "Cl3–O(l) 3.26"], "structure_Å": "Mo1 0.00 0.00 1.92; Cl2 -2.70 0.05 1.99; Cl3 2.39 0.49 2.20; Cl4 -0.03 -2.63 2.19; Cl5 -0.31 0.26 4.23; O6 -0.04 2.02 1.25; Mo(s) -0.55 -1.59 -0.06; Mo(s) -1.44 1.04 -0.05; Mo(s) 2.13 -1.49 -0.14; Mo(s) 1.33 1.07 -0.09; Mo(s) -3.20 -1.67 -0.06; Mo(s) -4.09 0.99 0.01; Mo(s) 3.98 1.09 0.00; Mo(s) 0.35 -4.07 0.00; Mo(s) 0.47 3.62 -0.03; O(l) -5.56 0.16 1.15; O(l) 1.77 -5.12 1.13; O(l) 3.39 -2.43 1.15"}, "doubts": ["Some of these results are doubtful; see the notes after them."], "notes_on_the_results": {"doubts": ["In rev-vdW-DF2 3 of 7 starts of MoOCl4* didn't stay as they were. The lowest of those became MoOCl3* + Cl*, 0.26 eV below the given state, which may be short-lived.", "On PET-MAD 22 of 56 starts of MoOCl4* broke up, so it may split where it reaches the slab, as most of those starts put it in a ready hole in the layer. Its state is only the lowest that stayed whole.", "In rev-vdW-DF2 2 of 4 starts of MoOCl4* on the clean face didn't stay as they were. The lowest of those became MoOCl2* + 2 Cl*, 1.17 eV below the given state, which may be short-lived.", "On PET-MAD 63 of 64 starts of MoOCl4* on the clean face broke up, so it may split as it lands. Its state is only the lowest that stayed whole."]}, "run_times": ["a search for a fragment's layers with the learned potential PET-MAD (89 atoms): 1,288 s on 16 vCPUs (AMD EPYC).", "anneals by molecular dynamics, and relaxations with a learned potential, and not DFT (70 atoms): 113 s on one shared H100.", "relaxations with a learned potential, and not DFT, 2 runs (70 to 76 atoms): 1 to 3 s each on one shared H100.", "rev-vdW-DF2 relaxation of a slab in our DFT code, 12 runs (70 to 76 atoms): 38 to 494 s each on 16 vCPUs (AMD EPYC, Intel Xeon).", "rev-vdW-DF2 single point on a slab in our DFT code, with a search for lower electronic states, 8 runs (70 to 76 atoms): 22 to 1,153 s each on 16 vCPUs (AMD EPYC, Intel Xeon).", "a search for a fragment's poses with the learned potential PET-MAD (70 atoms): 375 s on 16 vCPUs (AMD EPYC).", "a search for a fragment's poses among spectators with the learned potential PET-MAD (76 atoms): 457 s on 16 vCPUs (AMD EPYC).", "a search for spectators' places around a held fragment with the learned potential PET-MAD (76 atoms): 41 s on 16 vCPUs (AMD EPYC).", "r²SCAN+rVV10 single point on a slab in our DFT code, with a search for lower electronic states, 4 runs (70 to 76 atoms): 172 to 1,111 s each on 16 vCPUs (AMD EPYC, Intel Xeon).", "optB88-vdW single point on a slab in our DFT code, with a search for lower electronic states, 4 runs (70 to 76 atoms): 43 to 492 s each on 16 vCPUs (AMD EPYC, Intel Xeon).", "RPBE single point on a slab in our DFT code, with a search for lower electronic states, 4 runs (70 to 76 atoms): 40 to 404 s each on 16 vCPUs (AMD EPYC, Intel Xeon).", "rev-vdW-DF2 force constants of an adsorbate by finite differences in our DFT code (76 atoms): 486 s on 16 vCPUs (AMD EPYC).", "rev-vdW-DF2 relaxation with a molecule's height held in our DFT code, with the learned potential PET-MAD choosing the steps (76 atoms): 269 s on 16 vCPUs (AMD EPYC)."]}